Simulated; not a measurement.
{"formula": "AgSnF6", "space_group": "P-1", "property": "Mössbauer parameters", "of": {"nucleus": "119Sn"}, "method": {"name": "r²SCAN", "program": "dft", "known_error": "In our tests its isomer shifts missed 27 measured ones by 0.12 mm/s on average, and its splittings were typically a quarter off, and too large for tin(II)."}, "notes": ["The parameters are for atoms at rest. The splitting has the sign of eQVzz, for the excited nucleus's tabulated quadrupole moment Q of −132 mb (Stone, IAEA, INDC(NDS)-0833, 2021).", "The hyperfine field rests on the calculated magnetic order, leaves out its orbital and dipolar parts, and isn't given as a value. At Sb in Pd₂MnSb it was 15% too large (Phys. Rev. C 13, OSTI 7362589).", "The isomer shift is against CaSnO₃ or SnO₂, from the density at the nucleus by a straight line that is fitted to measured shifts. How well it ranks similar crystals hasn't been tested.", "Spin–orbit coupling is left out, which can move the gradients at and beside Sn. In our tests it moved some heavy elements' by next to nothing, and Bi's in Bi₂Se₃ by over half.", "The gradients are those of the magnetic state, whose order, uneven filling of the orbitals or slight distortion can give a site a gradient or an asymmetry that the structure's symmetry forbids.", "The remaining notes are on the crystal's structure and ground state.", "r²SCAN can choose the wrong magnetic order, or give one to a crystal that really has none."], "caution": "The crystal's structure or ground state is in some doubt; see the notes after the results.", "values": {"sites": {"Sn": {"isomer_shift_mm_per_s": -0.24, "quadrupole_splitting_mm_per_s": 0.92, "Vzz_1e21_V_per_m2": -11.1, "asymmetry": 0.09, "Vzz_axis": "towards a neighbouring F", "contact_hyperfine_field_T": null}}}, "structure": {"cell": {"a": 5.149, "b": 5.177, "c": 5.634, "alpha": 65.56, "beta": 88.91, "gamma": 60.87}, "sites": [["Ag", "1a", 0, 0, 0], ["Sn", "1f", 0.5, 0, 0.5], ["F", "2i", 0.1235, 0.1353, 0.2655], ["F", "2i", 0.2486, 0.1652, 0.7378], ["F", "2i", 0.4369, 0.4367, 0.2791]], "relaxed_in": "r²SCAN", "starting_structure": "a measured one from the Crystallography Open Database"}, "ground_state": {"method": "r²SCAN", "program": "dft", "energy_above_hull_meV_per_atom": 0, "magnetic_order": "antiferromagnetic"}, "notes_on_the_results": {"notes": ["At Sn the calculation gives a contact hyperfine field of zero.", "By Löwdin's projections, Sn's valence shell holds 0.71 s and 1.19 p electrons, of which the p orbital along the axis of Vzz holds 0.40 electrons, and the two across it 0.39 each on average. These counts move charge from anions to cations, so they compare only between sites with like neighbours, and to about 0.03 electron. So small an imbalance says little about the gradient. In a few test crystals an s electron was worth about +3.6 mm/s of shift, and a p electron −0.4.", "The remaining notes are on the crystal's structure and ground state.", "Without a U, the gap in r²SCAN of a compound with moments on an open d shell can be several times too narrow."]}, "run_times": {"this_property": ["r²SCAN single point with electric field gradients (16 atoms, 168 k-points, spin-polarised): 16 s on 16 vCPUs (Intel Xeon).", "r²SCAN single point (16 atoms, 168 k-points, spin-polarised): 38 s on 16 vCPUs (Intel Xeon).", "Together these used 14 vCPU-minutes."]}}